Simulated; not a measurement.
{"step": "CCCCC* → CCC* + C2*", "face": "NiSi₂(111)", "about": "Part of a survey of atoms and small clusters of C, B, Si and P, some with N or O, which a precursor or co-reactant might leave in the thermal atomic layer deposition of NiSi2 on itself. The slab was cut from the crystal at rev-vdW-DF2's lattice (a = 5.437 Å), and is 10.9 Å thick, with its lowest 50% of atoms held and Si outermost. In rev-vdW-DF2 it had the lowest surface energy of 18 endings of 9 low-index faces that aren't polar, each in its smallest cell, at chemical potentials midway between those of the film's equilibria with its two neighbouring solids. In rev-vdW-DF2's tests of this slab with Cl, CO and an adatom, a finer k-mesh than the energies' moved an energy of adsorption by up to 0.02 eV (2.5%), a wider cell (where the site was the same) by 0.009 eV (1.1%), and more held layers by 0.01 eV (1.2%), where the percentages are of those energies' mean size.", "method": "Plane-wave PAW DFT in our DFT code. rev-vdW-DF2 made the structures and vibrations, from starts that learned potentials proposed, and r²SCAN+rVV10, optB88-vdW and RPBE are single points on those structures. optB88-vdW is close kin to rev-vdW-DF2, so their agreement shows little, and RPBE has no dispersion, so it binds large fragments too weakly. A star marks what is adsorbed. Each fragment is alone in its cell on a clean face, where a film that grows is crowded and rough. Energies are electronic, with no zero-point energy unless they say so. The slab is Ni36Si72, with its lowest 54 atoms held, in a cell of 1.15 nm² by 25 Å, with a dipole correction. Its k-mesh is 2×2 shifted for structures and 3×3 shifted for energies, which are extrapolated from a Gaussian smearing of 0.2 eV. Each energy had a search for lower electronic states. rev-vdW-DF2's also tested for a magnet, and the other methods have spin only where it found one. Wavenumbers are with the slab held still, so by the reduced mass the stretch of a bond to one of its atoms is too low, by up to about half where that atom is much the lighter. Reactants and products are each at their lowest found, and apart, from runs that aren't among those timed here. Atoms count as bonded within 1.22 times the sum of their covalent radii plus 0.1 Å, and hollows of different stacking aren't told apart.", "search": "The learned potential PET-MAD began 18 scans and 40 guesses with the bonds half made, and refined the lowest, which it also tried at 24 other places. Another learned potential climbed from 32 copies of the lowest tops. DFT tried 2 of the lowest paths, and a lower one may exist. Moves between sites and conformers are taken to be faster than the step. One calculator jumped between all these structures, which is the likely cause of any warning on its trajectory's energy.", "known_errors": ["Against 15 barriers of small molecules on Ru, Rh, Ir and NiAl, derived from measurements (three are those of functionals that match molecular beams, one of them RPBE), the mean absolute error was 0.41 eV (46% of the mean size) in rev-vdW-DF2, 0.50 (55%) in r²SCAN+rVV10, 0.35 (39%) in optB88-vdW and 0.16 (18%) in RPBE. On average rev-vdW-DF2 put the 7 from the gas 0.56 eV (77%) too low, the 5 splittings on the surface 0.29 eV (31%) too low and the 3 recombinations 0.28 eV (22%) too high. In rev-vdW-DF2, 29 differences between them of over 0.2 eV (0.87 on average) were 58% off, and 86% had the right sign. So rev-vdW-DF2 missed our pass mark (0.2 eV and 25%, with differences under 50% off and 85% right in sign). RPBE met it. Trends between faces are barely tested. No measured case had a halogen, a precursor or a large ligand, or was on Mo or a silicide.", "No measured case had B, Si, P, a bare cluster or a C–C scission, and the error in an energy of formation grows with each atom.", "A random 162 steps were searched again on PET-MAD alone, about three times as hard and from another seed. In rev-vdW-DF2 its top was over 0.1 eV lower (about 14% of a typical barrier) in 24, and that much higher in 11. Only 10 of the lower ones were converged saddles that lead to the products, and those were at most 0.5 eV lower.", "As a test of the program alone, VASP made r²SCAN+rVV10 single points on the same structures for 1099 steps of smaller fragments without spin. Its barriers differed from our DFT code's by a mean 0.004 eV (0.6% of their mean size), and by at most 0.03."], "outcome": "The top is a saddle that was converged on DFT's forces, with a negative curvature along its mode. DFT relaxations from its two sides gave the structures before and after it. Those could stop at 0.05 eV/Å, so either may be a shelf and no true minimum.", "top_above_the_reactants_eV": {"rev-vdW-DF2": 1.07, "r²SCAN+rVV10": 1.35, "optB88-vdW": 1.02, "RPBE": 1.13, "range": "0.33 eV, 29% of their mean size (0.33 eV without RPBE)"}, "reaction_energy_eV": {"rev-vdW-DF2": 0.53, "r²SCAN+rVV10": 0.51, "optB88-vdW": 0.52, "RPBE": 0.5, "range": "0.03 eV, 6% of their mean size (0.02 eV without RPBE)", "signs": "agree"}, "rates": {"about": "By transition-state theory, at kT/h over the highest in free energy of the top and the two sides, with no tunnelling, diffusion or count of equivalent paths. Where two fragments meet, a constant is per site, and is to be multiplied by both coverages. The adsorbate's atoms vibrate harmonically on a rigid slab, with imaginary modes and those under 50 cm⁻¹ raised to that, which understates the entropy of what is loosely bound.", "°C": [200, 300, 400], "forward": {"rev-vdW-DF2_zero_point_change_to_the_top_eV": -0.04, "rev-vdW-DF2_prefactor_over_the_top_at_300_°C_per_s": "9.7e+11", "log10_rate_constant_per_s": {"rev-vdW-DF2": [1.0, 2.9, 4.3], "r²SCAN+rVV10": [-2.0, 0.4, 2.2], "optB88-vdW": [1.6, 3.4, 4.7], "RPBE": [0.4, 2.4, 3.8], "range": [3.6, 3.0, 2.5], "range_without_RPBE": [3.6, 3.0, 2.5]}}, "backward": {"rev-vdW-DF2_zero_point_change_to_the_top_eV": -0.01, "rev-vdW-DF2_prefactor_over_the_top_at_300_°C_per_s": "2.5e+12", "log10_rate_constant_per_s": {"rev-vdW-DF2": [6.8, 7.8, 8.5], "r²SCAN+rVV10": [3.5, 5.1, 6.2], "optB88-vdW": [7.3, 8.2, 8.8], "RPBE": [5.7, 6.9, 7.7], "range": [3.8, 3.1, 2.6], "range_without_RPBE": [3.8, 3.1, 2.6]}}}, "in_rev-vdW-DF2": {"apart": {"CCCCC*": "C to 1 Ni and 1 Si; C to 1 Si (×2)", "C2*": "C to 1 Ni and 1 Si (×2)", "CCC*": "C to 1 Si (×2); C to 1 Ni and 2 Si"}, "along_the_path": {"before": {"eV_against_the_top_on_the_structures_mesh": -0.86, "parting_C3–C4_Å": 1.47, "bonded": "C to 1 Ni and 2 Si (×3); C to 1 Si"}, "top": {"eV_against_the_top_on_the_structures_mesh": 0.0, "parting_C3–C4_Å": 2.17, "bonded": "C to 1 Ni and 2 Si (×3); C to 1 Si"}, "after": {"eV_against_the_top_on_the_structures_mesh": -0.46, "parting_C3–C4_Å": 3.28, "bonded": "C to 1 Ni and 2 Si (×2); C to 1 Si; C to 1 Ni and 1 Si"}}, "at_the_top": {"bonds_to_the_slab_Å": {"C1–Si(s)": [1.96, 1.98], "C1–Ni(s)": [2.07], "C3–Si(s)": [1.82], "C4–Si(s)": [1.91, 2.4], "C4–Ni(s)": [2.06], "C5–Si(s)": [1.86, 1.91], "C5–Ni(s)": [2.09]}, "own_bonds_Å": {"C1–C2": 1.35, "C2–C3": 1.28, "C4–C5": 1.38}, "bader_charge_e": -4.18, "bader_charges_e": {"C1": -1.13, "C2": -0.35, "C3": -0.64, "C4": -0.74, "C5": -1.33}, "work_function_eV": {"clean": 4.74, "with_it": 4.96}, "d_band_centre_of_the_bonded_atoms_when_clean_eV": -2.67, "largest_move_of_a_slab_atom_Å": 1.52, "wavenumbers_cm-1": "332i 239 274 331 377 406 427 489 506 516 599 709 1175 1271 1754", "structure_Å": "C1 0.00 0.00 0.98; C2 -1.15 -0.46 1.53; C3 -2.33 -0.84 1.85; C4 -4.15 0.08 1.15; C5 -4.87 -1.09 1.08; Ni(s) -0.44 -0.31 -1.02; Si(s) 1.34 -1.23 0.20; Si(s) -0.33 1.73 0.13; Si(s) -3.28 -2.16 1.04; Ni(s) -4.31 -0.46 -0.83; Si(s) -4.22 1.74 0.20; Si(s) -6.35 -1.53 0.04"}}, "notes_on_the_results": {"doubts": ["The top moves an atom of the slab by 1.52 Å, so it doesn't simply lie on the face as that was cut."]}, "run_times": ["a search for a fragment's poses with the learned potential PET-MAD (113 atoms): 886 s on 16 vCPUs (Intel Xeon).", "a search for a step's saddles with the learned potential PET-MAD (113 atoms): 1,581 s on 16 vCPUs (Intel Xeon).", "rev-vdW-DF2 search for a saddle and its ends in our DFT code, with the learned potential PET-MAD choosing the steps (113 atoms): 926 s on 16 vCPUs (Intel Xeon).", "rev-vdW-DF2 relaxation of a slab in our DFT code (108 atoms): 33 s on 16 vCPUs (AMD EPYC).", "rev-vdW-DF2 single point on a slab in our DFT code, with a search for lower electronic states, 3 runs (108 to 113 atoms): 17 to 502 s each on 16 vCPUs (AMD EPYC, Intel Xeon).", "r²SCAN+rVV10 single point on a slab in our DFT code, with a search for lower electronic states, 2 runs (108 to 113 atoms): 141 to 270 s each on 16 vCPUs (AMD EPYC, Intel Xeon).", "optB88-vdW single point on a slab in our DFT code, with a search for lower electronic states, 2 runs (108 to 113 atoms): 29 to 57 s each on 16 vCPUs (AMD EPYC).", "RPBE single point on a slab in our DFT code, with a search for lower electronic states, 2 runs (108 to 113 atoms): 36 to 122 s each on 16 vCPUs (AMD EPYC, Intel Xeon).", "searches for saddles and their ends with a learned potential, and not DFT (113 atoms): 18 s on one shared H100.", "rev-vdW-DF2 force constants of an adsorbate by finite differences in our DFT code (113 atoms): 1,862 s on 16 vCPUs (Intel Xeon)."]}